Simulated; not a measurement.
{"formula": "Ba3Sc2F12", "space_group": "P4/mbm", "property": "infrared spectrum", "method": {"name": "r²SCAN, from the harmonic vibrations at Γ and the Born charges", "program": "dft", "known_error": "In our tests of r²SCAN on 200 measured infrared and Raman lines of 41 crystals, half of the frequencies were within 1.6% and nine in ten within 7%, soft ones worst, but no intensity was compared with a measurement."}, "notes": ["By symmetry, the optical modes are 7A1g + 6B1g + 7B2g + 11Eg, seen in Raman spectra alone; 7A2u + 15Eu, seen in infrared spectra alone; and 4A1u + 6A2g + 7B1u + 3B2u, seen in neither.", "Only a few kinds of bond are examined in naming a mode's motion, so it may also stretch others.", "The lines are at their harmonic, transverse frequencies. Stability away from Γ wasn't calculated. Intensities are areas, averaged over directions and for a mole of the formula as it's written. A relative one has the largest as 100, and is null where symmetry forbids the line. Brackets give the direction of the field that is absorbed. Only the main shares of the kinetic energy are given.", "The remaining notes are on the crystal's structure and ground state.", "The gap of a halide in r²SCAN is typically 25 to 35% too narrow, by our tests."], "structure": {"cell": {"a": 9.49, "c": 5.575}, "sites": [["Ba", "2a", 0, 0, 0], ["Ba", "4h", 0.1792, 0.6792, 0.5], ["Sc", "4g", 0.3681, 0.8681, 0], ["F", "4f", 0, 0.5, 0.2177], ["F", "4g", 0.2124, 0.7124, 0], ["F", "16l", 0.0567, 0.2298, 0.2527]], "relaxed_in": "r²SCAN", "starting_structure": "a calculated one from the Materials Cloud three-dimensional crystals database, as copied in the data set Massive Atomic Diversity"}, "values": {"infrared_active_lines": 22, "strongest_line_cm-1": 423, "its_intensity_km_per_mol": 1047, "total_intensity_km_per_mol": 5054, "highest_polar_longitudinal_frequency_cm-1": 533, "lines": [{"frequency_cm-1": 47, "symmetry": "B1g", "relative_intensity": null, "raman_active": true, "kinetic_energy": "F 53%, Ba 43%"}, {"frequency_cm-1": 63, "symmetry": "Eu (⊥ c)", "relative_intensity": 3, "raman_active": false, "kinetic_energy": "Ba 57%, F 29%"}, {"frequency_cm-1": 70, "symmetry": "A1u", "relative_intensity": null, "raman_active": false, "kinetic_energy": "Ba 77%, F 23%"}, {"frequency_cm-1": 76, "symmetry": "A1g", "relative_intensity": null, "raman_active": true, "kinetic_energy": "Ba 93%"}, {"frequency_cm-1": 82, "symmetry": "Eu (⊥ c)", "relative_intensity": 0, "raman_active": false, "kinetic_energy": "Ba 87%"}, {"frequency_cm-1": 84, "symmetry": "Eg", "relative_intensity": null, "raman_active": true, "kinetic_energy": "Ba 82%"}, {"frequency_cm-1": 87, "symmetry": "A2u (∥ c)", "relative_intensity": 0, "raman_active": false, "kinetic_energy": "Ba 80%"}, {"frequency_cm-1": 90, "symmetry": "B1u", "relative_intensity": null, "raman_active": false, "kinetic_energy": "Ba 90%"}, {"frequency_cm-1": 98, "symmetry": "A2g", "relative_intensity": null, "raman_active": false, "kinetic_energy": "Ba 93%"}, {"frequency_cm-1": 104, "symmetry": "Eu (⊥ c)", "relative_intensity": 29, "raman_active": false, "kinetic_energy": "Ba 48%, F 48%"}, {"frequency_cm-1": 108, "symmetry": "B1g", "relative_intensity": null, "raman_active": true, "kinetic_energy": "Ba 57%, F 42%"}, {"frequency_cm-1": 113, "symmetry": "B2g", "relative_intensity": null, "raman_active": true, "kinetic_energy": "Ba 98%"}, {"frequency_cm-1": 114, "symmetry": "Eu (⊥ c)", "relative_intensity": 22, "raman_active": false, "kinetic_energy": "Ba 68%, F 21%"}, {"frequency_cm-1": 116, "symmetry": "B1u", "relative_intensity": null, "raman_active": false, "kinetic_energy": "F 67%, Sc 25%", "motion": "shifts Sc₂F₁₂ groups"}, {"frequency_cm-1": 124, "symmetry": "A2g", "relative_intensity": null, "raman_active": false, "kinetic_energy": "F 73%, Sc 23%", "motion": "turns Sc₂F₁₂ groups"}, {"frequency_cm-1": 126, "symmetry": "Eg", "relative_intensity": null, "raman_active": true, "kinetic_energy": "F 71%, Sc 16%", "motion": "turns Sc₂F₁₂ groups"}, {"frequency_cm-1": 128, "symmetry": "A2u (∥ c)", "relative_intensity": 39, "raman_active": false, "kinetic_energy": "Ba 48%, F 43%"}, {"frequency_cm-1": 133, "symmetry": "B1u", "relative_intensity": null, "raman_active": false, "kinetic_energy": "F 98%", "motion": "bends Sc₂F₁₂ groups"}, {"frequency_cm-1": 139, "symmetry": "Eg", "relative_intensity": null, "raman_active": true, "kinetic_energy": "F 94%", "motion": "bends Sc₂F₁₂ groups"}, {"frequency_cm-1": 154, "symmetry": "Eg", "relative_intensity": null, "raman_active": true, "kinetic_energy": "F 96%", "motion": "bends Sc₂F₁₂ groups"}, {"frequency_cm-1": 154, "symmetry": "Eu (⊥ c)", "relative_intensity": 7, "raman_active": false, "kinetic_energy": "F 51%, Ba 34%"}, {"frequency_cm-1": 160, "symmetry": "B2u", "relative_intensity": null, "raman_active": false, "kinetic_energy": "F 100%", "motion": "bends Sc₂F₁₂ groups"}, {"frequency_cm-1": 161, "symmetry": "Eu (⊥ c)", "relative_intensity": 5, "raman_active": false, "kinetic_energy": "F 58%, Ba 31%"}, {"frequency_cm-1": 164, "symmetry": "A1u", "relative_intensity": null, "raman_active": false, "kinetic_energy": "F 82%, Ba 18%", "motion": "bends Sc₂F₁₂ groups"}, {"frequency_cm-1": 170, "symmetry": "A1g", "relative_intensity": null, "raman_active": true, "kinetic_energy": "F 86%", "motion": "bends Sc₂F₁₂ groups"}, {"frequency_cm-1": 174, "symmetry": "A2u (∥ c)", "relative_intensity": 1, "raman_active": false, "kinetic_energy": "F 99%", "motion": "bends Sc₂F₁₂ groups"}, {"frequency_cm-1": 176, "symmetry": "Eg", "relative_intensity": null, "raman_active": true, "kinetic_energy": "F 99%", "motion": "turns Sc₂F₁₂ groups"}, {"frequency_cm-1": 188, "symmetry": "B1u", "relative_intensity": null, "raman_active": false, "kinetic_energy": "F 100%"}, {"frequency_cm-1": 196, "symmetry": "A2u (∥ c)", "relative_intensity": 8, "raman_active": false, "kinetic_energy": "F 89%"}, {"frequency_cm-1": 197, "symmetry": "B1g", "relative_intensity": null, "raman_active": true, "kinetic_energy": "F 65%, Sc 35%", "motion": "bends Sc₂F₁₂ groups"}, {"frequency_cm-1": 214, "symmetry": "B2g", "relative_intensity": null, "raman_active": true, "kinetic_energy": "F 58%, Sc 41%", "motion": "bends Sc₂F₁₂ groups"}, {"frequency_cm-1": 218, "symmetry": "A2g", "relative_intensity": null, "raman_active": false, "kinetic_energy": "F 97%", "motion": "bends Sc₂F₁₂ groups"}, {"frequency_cm-1": 228, "symmetry": "Eg", "relative_intensity": null, "raman_active": true, "kinetic_energy": "F 97%", "motion": "bends Sc₂F₁₂ groups"}, {"frequency_cm-1": 231, "symmetry": "A2g", "relative_intensity": null, "raman_active": false, "kinetic_energy": "F 74%, Sc 26%", "motion": "bends Sc₂F₁₂ groups"}, {"frequency_cm-1": 237, "symmetry": "Eu (⊥ c)", "relative_intensity": 41, "raman_active": false, "kinetic_energy": "F 90%", "motion": "bends Sc₂F₁₂ groups"}, {"frequency_cm-1": 244, "symmetry": "A1u", "relative_intensity": null, "raman_active": false, "kinetic_energy": "F 95%", "motion": "bends Sc₂F₁₂ groups"}, {"frequency_cm-1": 249, "symmetry": "B2u", "relative_intensity": null, "raman_active": false, "kinetic_energy": "F 100%", "motion": "bends Sc₂F₁₂ groups"}, {"frequency_cm-1": 253, "symmetry": "Eu (⊥ c)", "relative_intensity": 25, "raman_active": false, "kinetic_energy": "F 80%, Sc 18%", "motion": "bends Sc₂F₁₂ groups"}, {"frequency_cm-1": 264, "symmetry": "B1g", "relative_intensity": null, "raman_active": true, "kinetic_energy": "F 94%", "motion": "bends Sc₂F₁₂ groups"}, {"frequency_cm-1": 272, "symmetry": "Eg", "relative_intensity": null, "raman_active": true, "kinetic_energy": "F 98%", "motion": "bends Sc₂F₁₂ groups"}, {"frequency_cm-1": 282, "symmetry": "B1u", "relative_intensity": null, "raman_active": false, "kinetic_energy": "F 100%", "motion": "bends Sc₂F₁₂ groups"}, {"frequency_cm-1": 286, "symmetry": "A2u (∥ c)", "relative_intensity": 0, "raman_active": false, "kinetic_energy": "F 99%", "motion": "bends Sc₂F₁₂ groups"}, {"frequency_cm-1": 287, "symmetry": "Eu (⊥ c)", "relative_intensity": 40, "raman_active": false, "kinetic_energy": "F 84%", "motion": "bends Sc₂F₁₂ groups"}, {"frequency_cm-1": 290, "symmetry": "B2g", "relative_intensity": null, "raman_active": true, "kinetic_energy": "F 98%", "motion": "bends Sc₂F₁₂ groups"}, {"frequency_cm-1": 303, "symmetry": "Eg", "relative_intensity": null, "raman_active": true, "kinetic_energy": "F 83%, Sc 16%", "motion": "bends Sc₂F₁₂ groups"}, {"frequency_cm-1": 303, "symmetry": "A1g", "relative_intensity": null, "raman_active": true, "kinetic_energy": "Sc 53%, F 46%", "motion": "bends Sc₂F₁₂ groups"}, {"frequency_cm-1": 308, "symmetry": "B2g", "relative_intensity": null, "raman_active": true, "kinetic_energy": "F 100%", "motion": "bends Sc₂F₁₂ groups"}, {"frequency_cm-1": 311, "symmetry": "Eu (⊥ c)", "relative_intensity": 29, "raman_active": false, "kinetic_energy": "F 80%, Sc 19%", "motion": "bends Sc₂F₁₂ groups"}, {"frequency_cm-1": 312, "symmetry": "A2u (∥ c)", "relative_intensity": 6, "raman_active": false, "kinetic_energy": "F 90%", "motion": "bends Sc₂F₁₂ groups"}, {"frequency_cm-1": 312, "symmetry": "B1g", "relative_intensity": null, "raman_active": true, "kinetic_energy": "F 87%", "motion": "bends Sc₂F₁₂ groups"}, {"frequency_cm-1": 317, "symmetry": "B2u", "relative_intensity": null, "raman_active": false, "kinetic_energy": "F 100%", "motion": "stretches Sc–F antisymmetrically"}, {"frequency_cm-1": 320, "symmetry": "B1u", "relative_intensity": null, "raman_active": false, "kinetic_energy": "F 92%", "motion": "bends Sc₂F₁₂ groups"}, {"frequency_cm-1": 322, "symmetry": "Eu (⊥ c)", "relative_intensity": 10, "raman_active": false, "kinetic_energy": "F 88%", "motion": "bends Sc₂F₁₂ groups"}, {"frequency_cm-1": 331, "symmetry": "A1g", "relative_intensity": null, "raman_active": true, "kinetic_energy": "F 93%", "motion": "stretches Sc–F antisymmetrically"}, {"frequency_cm-1": 332, "symmetry": "Eg", "relative_intensity": null, "raman_active": true, "kinetic_energy": "F 99%", "motion": "stretches Sc–F antisymmetrically"}, {"frequency_cm-1": 333, "symmetry": "A1u", "relative_intensity": null, "raman_active": false, "kinetic_energy": "F 100%", "motion": "stretches Sc–F antisymmetrically"}, {"frequency_cm-1": 338, "symmetry": "Eu (⊥ c)", "relative_intensity": 12, "raman_active": false, "kinetic_energy": "F 96%"}, {"frequency_cm-1": 350, "symmetry": "A1g", "relative_intensity": null, "raman_active": true, "kinetic_energy": "F 97%", "motion": "bends Sc₂F₁₂ groups"}, {"frequency_cm-1": 352, "symmetry": "A2g", "relative_intensity": null, "raman_active": false, "kinetic_energy": "F 99%", "motion": "bends Sc₂F₁₂ groups"}, {"frequency_cm-1": 356, "symmetry": "Eg", "relative_intensity": null, "raman_active": true, "kinetic_energy": "F 89%", "motion": "stretches Sc–F antisymmetrically"}, {"frequency_cm-1": 370, "symmetry": "B2g", "relative_intensity": null, "raman_active": true, "kinetic_energy": "F 89%"}, {"frequency_cm-1": 396, "symmetry": "Eu (⊥ c)", "relative_intensity": 78, "raman_active": false, "kinetic_energy": "F 78%, Sc 21%", "motion": "stretches Sc–F"}, {"frequency_cm-1": 407, "symmetry": "Eg", "relative_intensity": null, "raman_active": true, "kinetic_energy": "F 60%, Sc 40%", "motion": "stretches Sc–F antisymmetrically"}, {"frequency_cm-1": 409, "symmetry": "B1u", "relative_intensity": null, "raman_active": false, "kinetic_energy": "Sc 64%, F 36%", "motion": "stretches Sc–F antisymmetrically"}, {"frequency_cm-1": 417, "symmetry": "A1g", "relative_intensity": null, "raman_active": true, "kinetic_energy": "F 89%", "motion": "stretches Sc–F symmetrically"}, {"frequency_cm-1": 419, "symmetry": "B1g", "relative_intensity": null, "raman_active": true, "kinetic_energy": "F 59%, Sc 41%", "motion": "stretches Sc–F antisymmetrically"}, {"frequency_cm-1": 423, "symmetry": "A2u (∥ c)", "relative_intensity": 100, "raman_active": false, "kinetic_energy": "Sc 63%, F 36%", "motion": "stretches Sc–F antisymmetrically"}, {"frequency_cm-1": 427, "symmetry": "B2g", "relative_intensity": null, "raman_active": true, "kinetic_energy": "F 85%", "motion": "stretches Sc–F symmetrically"}, {"frequency_cm-1": 463, "symmetry": "Eu (⊥ c)", "relative_intensity": 24, "raman_active": false, "kinetic_energy": "F 55%, Sc 43%", "motion": "stretches Sc–F antisymmetrically"}, {"frequency_cm-1": 476, "symmetry": "Eu (⊥ c)", "relative_intensity": 1, "raman_active": false, "kinetic_energy": "F 98%", "motion": "stretches Sc–F"}, {"frequency_cm-1": 478, "symmetry": "A1g", "relative_intensity": null, "raman_active": true, "kinetic_energy": "F 85%, Sc 15%", "motion": "stretches Sc–F symmetrically"}, {"frequency_cm-1": 484, "symmetry": "A2g", "relative_intensity": null, "raman_active": false, "kinetic_energy": "F 55%, Sc 44%", "motion": "stretches Sc–F antisymmetrically"}, {"frequency_cm-1": 507, "symmetry": "B2g", "relative_intensity": null, "raman_active": true, "kinetic_energy": "F 67%, Sc 32%", "motion": "stretches Sc–F symmetrically"}]}, "ground_state": {"method": "r²SCAN", "program": "dft", "energy_above_hull_meV_per_atom": 0, "magnetic_order": "none"}, "notes_on_the_results": {"notes": ["The Born charges, as means over directions and each element's atoms, are 2.69 for Ba, 3.49 for Sc and −1.25 for F. A line's dipole needn't follow from the mean Born charges, since their principal values run from 2.07 to 3.05 for Ba and from −1.59 to −0.91 for F."]}, "run_times": {"this_property": ["r²SCAN DFPT Γ-point phonons, permittivity and Born charges with their ground state (34 atoms, 16 k-points, further k-points of its own for the field's response): 66 s on 16 vCPUs (AMD EPYC)."]}}